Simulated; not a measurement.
{"formula": "CsNaAu", "space_group": "I4/mmm", "property": "electric field gradients and quadrupole couplings", "method": {"name": "r²SCAN", "program": "dft", "known_error": "These runs use's own PAW data, which differ from the ground state's."}, "notes": ["The gradients are for atoms at rest. Vzz is the tensor's principal value of largest size. A coupling is the size of eQVzz/h, for the isotope's tabulated quadrupole moment Q (Stone, IAEA, INDC(NDS)-0833, 2021).", "Spin–orbit coupling is left out, which can move the gradients at and beside Au. In our tests it moved some heavy elements' by next to nothing, and Bi's in Bi₂Se₃ by over half."], "caution": "Some of these results are doubtful; see the notes after them.", "values": {"sites": {"Cs": {"Vzz_1e21_V_per_m2": -3.56, "asymmetry": 0.0, "isotope": "133Cs", "quadrupole_coupling_size_MHz": 0.295, "highest_NQR_line_MHz": 0.063}, "Na": {"Vzz_1e21_V_per_m2": -1.49, "asymmetry": 0.17, "isotope": "23Na", "quadrupole_coupling_size_MHz": 3.74, "highest_NQR_line_MHz": 1.88}, "Au": {"Vzz_1e21_V_per_m2": -3.33, "asymmetry": 0.0, "Vzz_axis": "along c (towards a neighbouring Au)", "isotope": "197Au", "quadrupole_coupling_size_MHz": 44.1, "highest_NQR_line_MHz": 22.0}}}, "structure": {"cell": {"a": 5.272, "c": 16.39}, "sites": [["Cs", "4e", 0, 0, 0.1838], ["Na", "4c", 0, 0.5, 0], ["Au", "4e", 0, 0, 0.4124]], "relaxed_in": "r²SCAN", "starting_structure": "a calculated one from the Alexandria database"}, "ground_state": {"method": "r²SCAN", "program": "dft", "energy_above_hull_meV_per_atom": 15, "magnetic_order": "none"}, "notes_on_the_results": {"notes": ["By Löwdin's projections in the DFT code, Au's d orbitals hold 9.85 electrons, and dxy + dx²−y² − (dxz + dyz)/2 − dz² is +0.02, with z along the axis of Vzz. These counts move charge from anions to cations, so they compare only between sites with like neighbours, and to about 0.03 electron. A positive imbalance makes Vzz more positive, but uneven p orbitals, which aren't counted, often outweigh it.", "The gradient at Au is less sure than the known error says. Those of linear gold(I) were 11 to 38% too small, and those of square-planar gold(III) up to 1.9 mm/s off, most of all where the measured one is near zero.", "At Cs and Na, a coarser mesh of k-points may change the gradient by up to a quarter, or by 0.04 × 10²¹ V/m² where it is small."]}, "run_times": {"this_property": ["r²SCAN single point with electric field gradients (6 atoms, 1,728 k-points): 70 s on 4 vCPUs (Intel Xeon).", "r²SCAN single point with electric field gradients on a coarser k-mesh as a check (6 atoms, 800 k-points): 26 s on 4 vCPUs (Intel Xeon).", "r²SCAN single point (6 atoms, 392 k-points): 8 s on 4 vCPUs (AMD EPYC).", "Together these used 6.9 vCPU-minutes."]}}